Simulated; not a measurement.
{"series": "addition to dangling bonds, as the cover of the other sites changes (reaction: GeH₂(g) → GeH₂*; crystal: Ge; face: (001)-2×1; at the two atoms of one dimer (bare Ge and bare Ge))", "what_changes": "the cover of the other sites", "about": "These values are gathered from the members' own records, and the series may have further members that aren't given here. A pair of members is compared in the methods that have both. The methods disagree on it if two put it in opposite orders, each by more than any stated margin, and it's otherwise too close to tell if one is within that margin. Signs are counted likewise. A percentage is null where the mean size is within the margin. Agreement between methods doesn't show that they're right.", "quantities": [{"quantity": "the largest rise on the whole way from the reactants to the products, any desorption included, in eV", "methods_and_checks": [{"for": ["Cl", "H"], "about": "Plane-wave PAW DFT on slabs in the DFT code, with no zero-point terms. A learned potential proposed the structures, r²SCAN+rVV10 converged them, and any other method is a single point on those. This sort of step missed our check against measurements. Against the measured activation energy of acetylene's sticking on Si(001), with zero-point terms added and the lowest of our mechanisms, r²SCAN+rVV10 was 0.50 eV too low (311% of its size). On the same structures the error was 0.48 eV (302%) in HSE06-D3(BJ), 0.41 eV (255%) in rev-vdW-DF2, 0.01 eV (6%) in RPBE. An apparent activation energy of sticking is only a rough measure of the saddle's energy from the gas. RPBE has no dispersion term, so can put a state that dispersion binds, as it does a large adsorbed molecule, far too high. The methods' agreement is therefore also counted without it. A value “on a cluster” is a hybrid's on the slab, corrected to the named method on a cluster that is cut from it, and so isn't independent of that hybrid's."}, {"for": ["none"], "about": "Plane-wave PAW DFT on slabs in the DFT code, with no zero-point terms. A learned potential proposed the structures, r²SCAN+rVV10 converged them, and any other method is a single point on those. This sort of step missed our check against measurements. Against the measured activation energy of acetylene's sticking on Si(001), with zero-point terms added and the lowest of our mechanisms, r²SCAN+rVV10 was 0.50 eV too low (311% of its size). On the same structures the error was 0.48 eV (302%) in HSE06-D3(BJ), 0.41 eV (255%) in rev-vdW-DF2, 0.01 eV (6%) in RPBE. An apparent activation energy of sticking is only a rough measure of the saddle's energy from the gas. RPBE has no dispersion term, so can put a state that dispersion binds, as it does a large adsorbed molecule, far too high. The methods' agreement is therefore also counted without it."}], "members": [{"member": "Cl", "note": "No saddle was found.", "r²SCAN+rVV10": 0.0}, {"member": "H", "note": "No saddle was found.", "r²SCAN+rVV10": 0.0}, {"member": "none", "note": "No saddle was found.", "r²SCAN+rVV10": 0.0}]}, {"quantity": "the reaction energy, in eV", "methods_and_checks": [{"for": ["Cl", "H"], "about": "Plane-wave PAW DFT on slabs in the DFT code, with no zero-point terms. A learned potential proposed the structures, r²SCAN+rVV10 converged them, and any other method is a single point on those. This sort of step missed our check against measurements. Against the measured activation energy of acetylene's sticking on Si(001), with zero-point terms added and the lowest of our mechanisms, r²SCAN+rVV10 was 0.50 eV too low (311% of its size). On the same structures the error was 0.48 eV (302%) in HSE06-D3(BJ), 0.41 eV (255%) in rev-vdW-DF2, 0.01 eV (6%) in RPBE. An apparent activation energy of sticking is only a rough measure of the saddle's energy from the gas. RPBE has no dispersion term, so can put a state that dispersion binds, as it does a large adsorbed molecule, far too high. The methods' agreement is therefore also counted without it. A value “on a cluster” is a hybrid's on the slab, corrected to the named method on a cluster that is cut from it, and so isn't independent of that hybrid's."}, {"for": ["none"], "about": "Plane-wave PAW DFT on slabs in the DFT code, with no zero-point terms. A learned potential proposed the structures, r²SCAN+rVV10 converged them, and any other method is a single point on those. This sort of step missed our check against measurements. Against the measured activation energy of acetylene's sticking on Si(001), with zero-point terms added and the lowest of our mechanisms, r²SCAN+rVV10 was 0.50 eV too low (311% of its size). On the same structures the error was 0.48 eV (302%) in HSE06-D3(BJ), 0.41 eV (255%) in rev-vdW-DF2, 0.01 eV (6%) in RPBE. An apparent activation energy of sticking is only a rough measure of the saddle's energy from the gas. RPBE has no dispersion term, so can put a state that dispersion binds, as it does a large adsorbed molecule, far too high. The methods' agreement is therefore also counted without it."}], "members": [{"member": "Cl", "r²SCAN+rVV10": -2.8, "HSE06-D3(BJ)": -2.75, "rev-vdW-DF2": -2.19, "RPBE": -1.73, "ωB97M-V on a cluster": -2.48}, {"member": "H", "r²SCAN+rVV10": -2.72, "HSE06-D3(BJ)": -2.67, "rev-vdW-DF2": -2.15, "RPBE": -1.77, "ωB97M-V on a cluster": -2.41}, {"member": "none", "r²SCAN+rVV10": -2.58, "HSE06-D3(BJ)": -2.51, "rev-vdW-DF2": -2.04, "RPBE": -1.64}], "agreement": {"margin": 0.03, "all methods but RPBE and ωB97M-V on a cluster": {"on_each_member's_sign": {"agree": 3, "disagree": 0}, "on_each_pair's_order": {"agree": 3, "disagree": 0}}, "all methods": {"on_each_member's_sign": {"agree": 3, "disagree": 0}, "on_each_pair's_order": {"agree": 2, "disagree": 1}}, "HSE06-D3(BJ) against r²SCAN+rVV10": {"on_each_member's_sign": {"agree": 3, "disagree": 0}, "on_each_pair's_order": {"agree": 3, "disagree": 0}, "mean_difference": 0.0567, "mean_absolute_difference_as_percent_of_the_mean_size": 2.1, "mean_absolute_difference_in_changes_between_members_as_percent_of_their_mean_size": 9.1}, "rev-vdW-DF2 against r²SCAN+rVV10": {"on_each_member's_sign": {"agree": 3, "disagree": 0}, "on_each_pair's_order": {"agree": 3, "disagree": 0}, "mean_difference": 0.573, "mean_absolute_difference_as_percent_of_the_mean_size": 21.2, "mean_absolute_difference_in_changes_between_members_as_percent_of_their_mean_size": 31.8}, "RPBE against r²SCAN+rVV10": {"on_each_member's_sign": {"agree": 3, "disagree": 0}, "on_each_pair's_order": {"agree": 2, "disagree": 1}, "mean_difference": 0.987, "mean_absolute_difference_as_percent_of_the_mean_size": 36.5, "mean_absolute_difference_in_changes_between_members_as_percent_of_their_mean_size": 59.1}, "ωB97M-V on a cluster against r²SCAN+rVV10": {"on_each_member's_sign": {"agree": 2, "disagree": 0}, "on_each_pair's_order": {"agree": 1, "disagree": 0}, "mean_difference": 0.315, "mean_absolute_difference_as_percent_of_the_mean_size": 11.4, "mean_absolute_difference_in_changes_between_members_as_percent_of_their_mean_size": 12.5}}}]}